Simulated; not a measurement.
{"formula": "K2Be3SiAs4", "space_group": "C222", "property": "refractive index and optical absorption", "method": {"name": "r²SCAN by independent particles, moved to HSE06's gap, without excitons, local fields, phonons or spin–orbit coupling", "program": "dft", "known_error": "In our tests on 54 crystals with direct gaps over 1.2 eV, it missed the refractive index measured below the gap by 3% on average, while Abbe numbers were about a quarter too high, and absorption near the edge was often only half the measured."}, "notes": ["The onsets share the error of HSE06's gap. In our tests on 150 semiconductors to which it gave 1 to 4 eV, HSE06 missed the measured gap by 0.3 eV on average, and was up to about 1 eV too narrow in ionic ones.", "The remaining notes are on the crystal's structure and ground state.", "The gap in r²SCAN is typically 20 to 30% too narrow, by our tests."], "caution": "Some of these results are doubtful; see the notes after them.", "values": {"refractive_index_at_long_wavelengths": 2.73, "electronic_permittivity": 7.47, "refractive_index_at_589_nm": 2.93, "refractive_index_at_589_nm_by_polarisation": {"along a": 3.01, "along b": 2.76, "along c": 3.01}, "birefringence_at_long_wavelengths": 0.243, "birefringence_at_589_nm": 0.246, "abbe_number": null, "onset_of_direct_absorption_at_1_per_μm_eV": 1.6, "onset_above_band_gap_eV": 0.08, "onset_of_direct_absorption_at_10_per_μm_eV": 3.45, "direct_absorption_at_589_nm_per_μm": 2.2, "efficiency_of_an_ideal_solar_cell_0.5_μm_thick_by_direct_absorption_percent": 27.3}, "structure": {"cell": {"a": 5.342, "b": 14.302, "c": 5.344}, "sites": [["K", "4k", 0.25, 0.25, 0.2538], ["Be", "2a", 0, 0, 0], ["Be", "2b", 0, 0.5, 0], ["Be", "2c", 0.5, 0, 0.5], ["Si", "2d", 0, 0, 0.5], ["As", "8l", 0.2484, 0.4027, 0.752]], "relaxed_in": "r²SCAN", "starting_structure": "a calculated one, made by putting other elements into a structure from the Materials Project or the Crystallography Open Database and relaxing it with the learned potential PET-OMat"}, "ground_state": {"method": "r²SCAN", "program": "dft", "energy_above_hull_meV_per_atom": 2, "magnetic_order": "none"}, "notes_on_the_results": {"notes": ["Every transition is moved up by 0.30 eV, which makes the least direct gap 1.52 eV, as in HSE06. That is also its band gap.", "The transition across r²SCAN's least direct gap, at Γ, is weak: its Kane energy 2|p|²/m is 0.58 eV, as a mean over polarisations (0.85 along a, 0.00 along b and 0.88 along c). That is summed over the 2 transitions within about 0.03 eV of the lowest. The first transition at that point whose mean Kane energy is 1 eV or more lies 1.83 eV higher.", "Some polarisation reaches 1 per μm at 1.57 eV, and at 2.39 eV all of them do, a spread of 0.82 eV. By axis, it is first reached at 1.57 eV along a, 2.39 eV along b and 1.57 eV along c.", "Up to 9 eV, the mean ε₂, smoothed by 0.1 eV, has peaks of 0.72 at 1.9 eV, 1.1 at 2.7 eV and 20 at 5.6 eV.", "Light of 589 nm lies above the direct gap, so the index there is the real part of a complex one, which we haven't tested and which can change fast with the wavelength. The mean index rises by 0.1747 from 656 to 486 nm, for an Abbe number of 11.0, which doesn't count, since the crystal absorbs at or near those wavelengths.", "Sunlight (AM1.5G) offers 28.3 mA/cm² above the band gap of 1.52 eV, of which a film 500 nm thick on a mirror, with no reflection at its front, absorbs 24.3. With only the radiative loss of a perfect absorber with that gap, a film's efficiency would be 27.3%.", "Spin–orbit coupling, which is left out, narrows the least direct gap by 0.11 eV, and may move the onsets by as much."]}, "run_times": {"this_property": ["HSE06 single point with band energies (10 atoms, 72 k-points, bands at 4 k-points): 36 s on 16 vCPUs (Intel Xeon).", "r²SCAN single point with independent-particle optics (10 atoms, 120 k-points, 60-point k-mesh for the optics, 84 bands, k·p interpolation between the k-points): 72 s on 4 vCPUs (Intel Xeon).", "r²SCAN single point with independent-particle optics (10 atoms, 120 k-points, 1 k-point for the optics, 15 empty bands): 17 s on 4 vCPUs (Intel Xeon).", "Together these used 16 vCPU-minutes."]}}